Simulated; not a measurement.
{"formula": "YMn2O5", "space_group": "Pbam", "property": "lattice thermal conductivity", "of": {"temperature_K": 600}, "method": {"name": "the phonons' Boltzmann equation with three-phonon, four-phonon and isotope scattering but none by spins, and wave-like tunnelling between branches, on forces from r²SCAN+U", "program": "The DFT code, phono3py 4.13 and FourPhonon 1.3, with our own scripts for the force constants", "known_error": "In our test of r²SCAN near 300 K on 44 crystals that are bonded in three dimensions, it lay typically 13% above single crystals' measured values and 50% above polycrystals', and one in ten was off by a factor of 2. None of those was a metal or a magnet, or held hydrogen."}, "notes": ["The crystal is taken as perfectly ordered, and any mixing of its elements on one kind of site, as in a solid solution, would usually lower the conductivity, and greatly if their masses differ widely.", "The conductivity is a mean over directions, for the perfect lattice as it is at 0 K, whether or not that survives to this temperature.", "The force constants were fitted to the forces in 22 randomly displaced supercells, with Born charges found by perturbation theory with PBEsol+U, on the crystal as relaxed in that, with a U of 3.9 eV on Mn.", "The strongest bonds set the cubic forces' share, which says little of a loosely held atom.", "The carriers' medians are weighted by the heat that each mode carries, and that of the free path needn't be the product of the other two. These medians follow whichever modes still carry the heat, so more scattering can raise them.", "Branches are counted from the lowest at each wavevector.", "The phonons' mesh has 175 wavevectors, and a listed mode's share of the heat is that of all its equivalent wavevectors together. The modes nearest Γ also stand for the longer waves that the mesh misses, so their shares, and those of the lowest frequencies, depend on the mesh.", "Tunnelling between branches is in the conductivity, and is left out of the shares of the heat and of the medians.", "The grains' walls are taken to scatter every phonon. The values by axis within one grain have the bulk crystal's tunnelling.", "An element's sites are numbered in the order in which the structure lists them.", "The heat capacity and the diffusivity too are the vibrations' alone.", "Wavevectors q are in the reciprocal axes of the conventional cell.", "The remaining notes are on the crystal's structure and ground state.", "In our tests on oxides, the gap in r²SCAN with a U missed measured ones by 0.5 eV on average, and was about as often too wide as too narrow.", "r²SCAN+U can choose the wrong magnetic order, or give one to a crystal that really has none."], "structure": {"cell": {"a": 7.266, "b": 8.49, "c": 5.686}, "sites": [["Y", "4g", 0.1379, 0.3288, 0], ["Mn", "4e", 0, 0, 0.2548], ["Mn", "4h", 0.0873, 0.6507, 0.5], ["O", "4f", 0, 0.5, 0.2713], ["O", "4g", 0.1624, 0.056, 0], ["O", "4h", 0.1512, 0.0675, 0.5], ["O", "8i", 0.1053, 0.794, 0.2428]], "relaxed_in": "r²SCAN+U (U = 1.7 eV on Mn)", "starting_structure": "a calculated one from the Materials Project"}, "values": {"conductivity_W_per_m_K": 5.3, "conductivity_by_axis_W_per_m_K": {"a": 3.9, "b": 5.4, "c": 6.7}, "isotopically_pure_conductivity_W_per_m_K": 5.3, "conductivity_in_100_nm_grains_W_per_m_K": 4.0, "conductivity_by_axis_within_one_100_nm_grain_W_per_m_K": {"a": 2.8, "b": 4.1, "c": 5.0}, "frequency_below_which_heat_is_carried_in_100_nm_grains_cm-1": {"50%": 89, "90%": 279}, "percent_of_heat_by_the_lowest_three_branches_in_100_nm_grains": 63, "lattice_thermal_diffusivity_mm2_per_s": 1.5, "isochoric_heat_capacity_MJ_per_m3_K": 3.47, "heat_carriers": {"median_free_path_nm": 26, "median_speed_km_per_s": 3.8, "median_lifetime_ps": 5.5, "percent_of_heat_capacity_that_carries_half_the_heat": 0.49}, "frequency_below_which_heat_is_carried_cm-1": {"50%": 80, "90%": 217}, "percent_of_heat_by_frequency_cm-1": {"0 to 50": 19, "50 to 100": 45, "100 to 150": 18, "150 to 200": 6, "200 to 250": 3, "250 to 300": 2, "300 to 350": 1, "over 350": 5}, "percent_of_heat_by_branch": {"1": 25, "2": 22, "3": 26, "4": 3, "5": 3, "6": 2, "7 to 96": 21}, "modes_that_carry_the_most_heat": [{"branch": 3, "at": "q = (0, 0, 1/7)", "equivalent_wavevectors": 2, "frequency_cm-1": 68, "speed_km_per_s": 7.9, "lifetime_ps": 18, "percent_of_heat": 6.0}, {"branch": 3, "at": "q = (0, 1/5, 0)", "equivalent_wavevectors": 2, "frequency_cm-1": 65, "speed_km_per_s": 7.9, "lifetime_ps": 12, "percent_of_heat": 3.5}, {"branch": 3, "at": "q = (1/5, 1/5, 0)", "equivalent_wavevectors": 4, "frequency_cm-1": 84, "speed_km_per_s": 6.7, "lifetime_ps": 7.9, "percent_of_heat": 3.3}, {"branch": 2, "at": "q = (1/5, 1/5, 1/7)", "equivalent_wavevectors": 8, "frequency_cm-1": 65, "speed_km_per_s": 4.2, "lifetime_ps": 9.9, "percent_of_heat": 2.9}, {"branch": 3, "at": "q = (1/5, 0, 0)", "equivalent_wavevectors": 2, "frequency_cm-1": 56, "speed_km_per_s": 6.0, "lifetime_ps": 14, "percent_of_heat": 2.9}, {"branch": 1, "at": "q = (1/5, 0, 1/7)", "equivalent_wavevectors": 4, "frequency_cm-1": 47, "speed_km_per_s": 3.6, "lifetime_ps": 22, "percent_of_heat": 2.8}, {"branch": 3, "at": "q = (1/5, 0, 1/7)", "equivalent_wavevectors": 4, "frequency_cm-1": 88, "speed_km_per_s": 7.0, "lifetime_ps": 5.6, "percent_of_heat": 2.6}, {"branch": 1, "at": "q = (0, 1/5, 0)", "equivalent_wavevectors": 2, "frequency_cm-1": 31, "speed_km_per_s": 3.8, "lifetime_ps": 36, "percent_of_heat": 2.5}], "heat_capacity_weighted_anharmonic_linewidth_percent_of_frequency": 2.3, "cubic_forces_at_classical_thermal_displacements_percent_of_harmonic": 19, "four_phonon_percent_of_heat_carrying_phonons_scattering": 6, "tunnelling_percent_of_conductivity": 12}, "ground_state": {"method": "r²SCAN+U", "program": "dft", "energy_above_hull_meV_per_atom": 0, "magnetic_order": "antiferromagnetic"}, "notes_on_the_results": {"notes": ["The forces are those of the antiferromagnetic state that was calculated, at 0 K. Its spins or orbitals then have less symmetry than the crystal, so the fit averages the force constants over their domains, and misses the harmonic forces by 0.4%. Heat that the spins carry is left out, and so is their scattering of phonons. That scattering would lower the lattice's part, above all where the spins are disordered. In our test at 300 K, MnF₂, MnO and MnTe, and NiO and Fe₂O₃ with a U, came out at 0.7 to 1.4 times their measured conductivities, but Cr₂O₃ at 3.4 times.", "The conductivity would be 5% higher without four-phonon scattering, and unchanged in the relaxation-time approximation.", "Our own correction for the longest sound waves, which phono3py's mesh samples poorly, gives 16% of the conductivity.", "Tunnelling isn't calculated again for the mean values without four-phonon scattering, with one isotope of each element and in grains, but is held at 0.66 W/(m K).", "By the fitted force constants, the lowest optical mode at Γ is 112 cm⁻¹, moving the atoms mostly along a, with 36% of its kinetic energy on Mn (25% on Mn1 and 10% on Mn2), 35% on O (12% on O3 and 12% on O1) and 30% on Y; and the lowest mode of the waves that double the cell, at q = (0, 1/2, 0), is 72 cm⁻¹, moving the atoms mostly along a, with 37% of its kinetic energy on Mn (19% on Mn1 and 18% on Mn2), 35% on Y and 29% on O (10% on O4).", "A separate calculation of its harmonic spectrum, by frozen waves, found no imaginary mode at its own wavevectors."]}, "run_times": {"this_property": ["Drawing of randomly displaced supercells: 5 s on 4 vCPUs (AMD EPYC).", "r²SCAN+U single point, 24 runs (spin-polarised): from 2.0 min (192 atoms, 3 k-points) to 8.7 min (192 atoms, 12 k-points) on 16 vCPUs (AMD EPYC), summing to 1.9 h.", "r²SCAN+U single point, 2 runs (320 atoms, 8 k-points, spin-polarised): 8.7 to 11 min each on 32 vCPUs (AMD EPYC).", "PBEsol+U single point, 2 runs (64 atoms, 12 k-points, spin-polarised): 56 to 90 s each on 4 vCPUs (AMD EPYC).", "PBEsol+U single point (64 atoms, 64 k-points, spin-polarised): 52 s on 16 vCPUs (AMD EPYC).", "PBEsol+U search for the lowest filling of the orbitals (64 atoms, 6 k-points, spin-polarised, light settings): 97 s on 4 vCPUs (AMD EPYC).", "PBEsol+U relaxation (64 atoms, 12 k-points, spin-polarised, 6 steps): 61 s on 16 vCPUs (AMD EPYC).", "PBEsol+U single point with band energies, 2 runs (64 atoms, 64 k-points, spin-polarised): 1.9 min (bands at 23 k-points) and 2.6 min (bands at 33 k-points) on 16 vCPUs (AMD EPYC).", "PBEsol+U DFPT permittivity and Born charges with their ground state (64 atoms, 24 k-points, 96-point k-mesh for the field's response in a reduced basis, spin-polarised): 27 min on 32 vCPUs (AMD EPYC).", "phono3py and FourPhonon, phonon Boltzmann transport with three-phonon scattering and randomly sampled four-phonon processes, after a fit of force constants to given forces (32 atoms, 175 three-phonon q-points): 6.5 min on 16 vCPUs (Intel Xeon).", "Together these used 59 vCPU-hours."]}}